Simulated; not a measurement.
{"formula": "DyBi2O4I", "space_group": "P4/mmm", "property": "point defect", "of": {"defect": "I on O's site"}, "method": {"name": "r²SCAN supercell at one k-point, searched from several starting structures in PBEsol, corrected for its size, and set against HSE06's band edges", "program": "VASP 6.6.1, with our DFT code for the band edges and the permittivity, and pydefect 0.10.1 for the correction"}, "notes": ["Charges from +1 to −1 were calculated, in a supercell of 64 atoms whose images lie 11.1 Å apart. There, at one mean-value k-point, away from Γ, VASP relaxed ten defect structures with PBEsol, and then, with r²SCAN, the best at each charge that the defect held. A relaxation stops, often at its first step in the second functional, once it is predicted to gain under 4 meV more in the first or 8 meV in the second, and that gain is counted. One that runs out of steps may have up to 50 meV left. The size correction (after Kumagai and Oba) uses a static permittivity of 18 to 29 by axis.", "The competing phases have Dy only as trivalent, so a real phase with another valence could raise the defect's least cost.", "I₂ and O₂ are taken as no richer than at 1000 K and 1 bar, and all else is at 0 K.", "Only the nearest neighbours are listed, so longer bonds may be left out.", "The remaining notes are on the crystal's structure and ground state.", "Dy is calculated as trivalent, with its 4f electrons held in the core, so their moment and levels are left out. Its PAW file is pslibrary's, regenerated with an added f projector that was set by agreement with VASP.", "The gap in r²SCAN is typically 20 to 30% too narrow, by our tests.", "With spin–orbit coupling a gap in r²SCAN is usually too narrow, so it needn't be nearer the real one than the gap without.", "The ground state's values with spin–orbit coupling are our DFT code's without it, plus the changes that VASP finds in r²SCAN, since our DFT code can't add it with our PAW files that hold 4f electrons in the core."], "caution": "Some of these results are doubtful; see the notes after them.", "structure": {"cell": {"a": 3.907, "c": 9.677}, "sites": [["Dy", "1a", 0, 0, 0], ["Bi", "2h", 0.5, 0.5, 0.2543], ["O", "4i", 0, 0.5, 0.1414], ["I", "1b", 0, 0, 0.5]], "relaxed_in": "r²SCAN", "starting_structure": "a measured one from the Crystallography Open Database"}, "values": {"host_band_gap_eV": 2.17, "stable_charges": null, "transition_levels": [{"charges": "+1/0", "above_valence_band_eV": 2.17, "below_conduction_band_eV": 0.0, "kind": "shallow donor"}], "formation_energy_with_fermi_level_at_valence_band_top_eV": {"+1": 3.54, "0": 5.71}, "formation_energy_with_fermi_level_in_mid_gap_eV": 4.63, "growth_for_these_energies": {"favours_the_defect": "most", "chemical_potentials_from_elements_at_0_K_eV": {"I": -1.06, "O": -2.41}, "in_equilibrium_with": ["elemental Bi", "I₂ gas at 1000 K and 1 bar", "solid Dy₂O₃ from the Materials Project"]}, "opposite_growth": {"chemical_potentials_from_elements_at_0_K_eV": {"I": -1.22, "O": -1.1}, "in_equilibrium_with": ["O₂ gas at 1000 K and 1 bar", "solid Dy₂O₃ from the Materials Project", "solid Bi₂O₃ from the Materials Project"], "adds_to_formation_energy_eV": 1.47}}, "ground_state": {"method": "r²SCAN", "program": "our DFT code", "energy_above_hull_meV_per_atom": 0, "magnetic_order_without_4f_moments": "none"}, "notes_on_the_results": {"notes": ["Aligned by the mean electrostatic potential, HSE06's valence-band top lies 0.35 eV below r²SCAN's, and its conduction-band bottom 0.10 eV above r²SCAN's, whose gap is 1.72 eV with the supercell's settings. These values leave out spin–orbit coupling, which narrows the ground state's gap by 0.36 eV. The 4f electrons of Dy are held in the core, so any band edge, level or trapping that they would bring is left out. Unless it is said below, a deep level stays put while those edges move, so its depth changes by that edge's shift.", "The level (+1/0) is shallow: no deeper state of its electron was found by a search that began in PBEsol, and a hydrogen-like model with a calculated band mass of 0.24 free-electron masses binds it by under 0.01 eV.", "At a charge of +1, it has 2 Bi at 2.75 Å, 4 O at 2.95 Å and 2 Dy at 3.06 Å, where O had 2 Bi at 2.24 Å, 2 Dy at 2.39 Å and 4 O at 2.76 Å, and lies 0.8 Å off the site, and 2 Bi atoms have moved 0.8 Å away from the defect's site.", "At a charge of −1 the extra electrons spread widely from each of the search's usual starting structures that settled in PBEsol, whose conduction band lies too low. So four distorted starting structures were relaxed again at a k-point where that band lies 0.63 eV higher. The lowest structure that kept those electrons localised gave no such state back at the usual k-point, with its atoms held. A DX centre isn't ruled out.", "A separate search, for the crystal's doping limits, found this defect lower, with a formation energy at the valence-band top of 3.37 eV at a charge of +2. So which charges are stable isn't settled, nor is any level or energy that this undercuts.", "These numbers aren't settled, and are only for information. The charges that came out stable are +1 and 0.", "The remaining notes are on the crystal's structure and ground state.", "The ground state's band edges weren't searched for again with spin–orbit coupling, so its gap with that may be too wide."], "on_the_method": {"known_error": "This sort of defect wasn't checked systematically, but donors' levels deeper than 0.1 eV were 0.4 eV from measured ones on average, and anion vacancies' 0.6 eV; formation energies were 0.5 eV off for Schottky and Frenkel pairs, nearly all in halides, and a like calculation of neutral oxygen vacancies was 0.8 eV off."}}, "run_times": {"this_property": ["Our DFT code, r²SCAN single point, 2 runs (8 atoms): 6 s (64 k-points) and 8 s (256 k-points) on 4 vCPUs (AMD EPYC).", "Our DFT code, HSE06 single point with band energies (8 atoms, 64 k-points, bands at 1 k-point): 21 s on 16 vCPUs (AMD EPYC).", "Our DFT code, r²SCAN single point with band energies (8 atoms, 128 k-points, bands at 4 k-points): 7 s on 4 vCPUs (AMD EPYC).", "Our DFT code, r²SCAN DFPT Γ-point phonons, permittivity and Born charges with their ground state (8 atoms, 100 k-points, 400-point k-mesh for the field's response in a reduced basis, 864-point k-mesh for the sum of the electric susceptibility): 1.9 min on 16 vCPUs (AMD EPYC).", "pydefect, finite-size charge corrections, 10 runs: 2 to 3 s each on 4 vCPUs, summing to 24 s.", "Its runs, timed or not, include those on the perfect crystal, and any on an element, but not those behind its hull of competing phases."]}}